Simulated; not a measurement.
{"formula": "CaCN2", "space_group": "R-3m", "property": "lattice thermal conductivity", "of": {"temperature_K": 600}, "method": {"name": "the phonons' Boltzmann equation with three-phonon, four-phonon and isotope scattering, and wave-like tunnelling between branches, on forces from r²SCAN", "program": "The DFT code, phono3py 4.13 and FourPhonon 1.3, with our own scripts for the force constants", "known_error": "In our test of r²SCAN near 300 K on 7 crystals with such strongly damped phonons, it was typically a factor of 1.4 from the measured value, and mostly too low."}, "notes": ["The conductivity is a mean over directions, for the perfect lattice as it is at 0 K, whether or not that survives to this temperature.", "The force constants were fitted to the forces in 108 randomly displaced supercells, with Born charges found by perturbation theory with r²SCAN.", "The strongest bonds set the cubic forces' share, which says little of a loosely held atom.", "The carriers' medians are weighted by the heat that each mode carries, and that of the free path needn't be the product of the other two. These medians follow whichever modes still carry the heat, so more scattering can raise them.", "Branches are counted from the lowest at each wavevector.", "The phonons' mesh has 4,335 wavevectors, and a listed mode's share of the heat is that of all its equivalent wavevectors together. The modes nearest Γ also stand for the longer waves that the mesh misses, so their shares, and those of the lowest frequencies, depend on the mesh. The four-phonon rates are sampled at random, so the lifetime and share of a mode that is scattered mostly that way can be far off.", "Tunnelling between branches is in the conductivity, and is left out of the shares of the heat and of the medians.", "The grains' walls are taken to scatter every phonon. The values by axis within one grain have the bulk crystal's tunnelling.", "Wavevectors q are in the reciprocal axes of the conventional cell.", "The remaining notes are on the crystal's structure and ground state.", "The gap in r²SCAN is typically 20 to 30% too narrow, by our tests."], "caution": "Some of these results are doubtful; see the notes after them.", "structure": {"cell": {"a": 3.683, "c": 14.795}, "sites": [["Ca", "3a", 0, 0, 0], ["C", "3b", 0, 0, 0.5], ["N", "6c", 0, 0, 0.417]], "relaxed_in": "r²SCAN", "starting_structure": "a measured one from the Crystallography Open Database"}, "values": {"conductivity_W_per_m_K": 5.6, "conductivity_by_axis_W_per_m_K": {"a": 5.3, "b": 5.3, "c": 6.0}, "isotopically_pure_conductivity_W_per_m_K": 5.6, "conductivity_in_100_nm_grains_W_per_m_K": 4.9, "conductivity_by_axis_within_one_100_nm_grain_W_per_m_K": {"a": 4.8, "b": 4.8, "c": 5.1}, "frequency_below_which_heat_is_carried_in_100_nm_grains_cm-1": {"50%": 128, "90%": 228}, "percent_of_heat_by_the_lowest_three_branches_in_100_nm_grains": 90, "lattice_thermal_diffusivity_mm2_per_s": 2.3, "isochoric_heat_capacity_MJ_per_m3_K": 2.39, "heat_carriers": {"median_free_path_nm": 8.5, "median_speed_km_per_s": 4.0, "median_lifetime_ps": 1.9, "percent_of_heat_capacity_that_carries_half_the_heat": 4.3}, "frequency_below_which_heat_is_carried_cm-1": {"50%": 120, "90%": 221}, "percent_of_heat_by_frequency_cm-1": {"0 to 50": 16, "50 to 100": 23, "100 to 150": 29, "150 to 200": 18, "200 to 250": 8, "250 to 300": 4, "over 300": 3}, "percent_of_heat_by_branch": {"1": 25, "2": 36, "3": 30, "4": 2, "5": 2, "6": 1, "7 to 12": 3}, "modes_that_carry_the_most_heat": [{"branch": 3, "at": "q = (1/17, 0, 0)", "equivalent_wavevectors": 6, "frequency_cm-1": 42, "speed_km_per_s": 6.7, "lifetime_ps": 16, "percent_of_heat": 2.7}, {"branch": 3, "at": "q = (1/17, 0, 1/5)", "equivalent_wavevectors": 6, "frequency_cm-1": 50, "speed_km_per_s": 7.1, "lifetime_ps": 11, "percent_of_heat": 1.7}, {"branch": 3, "at": "q = (0, 0, 1/5)", "equivalent_wavevectors": 2, "frequency_cm-1": 43, "speed_km_per_s": 9.6, "lifetime_ps": 19, "percent_of_heat": 1.6}, {"branch": 3, "at": "q = (0, 1/17, 1/5)", "equivalent_wavevectors": 6, "frequency_cm-1": 52, "speed_km_per_s": 7.1, "lifetime_ps": 8.5, "percent_of_heat": 1.3}, {"branch": 1, "at": "q = (1/17, 1/17, 1/5)", "equivalent_wavevectors": 12, "frequency_cm-1": 39, "speed_km_per_s": 6.1, "lifetime_ps": 5.6, "percent_of_heat": 1.1}, {"branch": 3, "at": "q = (1/17, 1/17, 1/5)", "equivalent_wavevectors": 12, "frequency_cm-1": 75, "speed_km_per_s": 6.4, "lifetime_ps": 4.3, "percent_of_heat": 0.9}, {"branch": 1, "at": "q = (0, 2/17, 1/5)", "equivalent_wavevectors": 6, "frequency_cm-1": 40, "speed_km_per_s": 6.7, "lifetime_ps": 8.0, "percent_of_heat": 0.8}, {"branch": 1, "at": "q = (1/17, 2/17, 1/5)", "equivalent_wavevectors": 12, "frequency_cm-1": 44, "speed_km_per_s": 5.8, "lifetime_ps": 4.7, "percent_of_heat": 0.7}], "heat_capacity_weighted_anharmonic_linewidth_percent_of_frequency": 4.6, "that_linewidth_without_four_phonon_scattering_percent": 0.7, "cubic_forces_at_classical_thermal_displacements_percent_of_harmonic": 23, "four_phonon_percent_of_heat_carrying_phonons_scattering": 53, "tunnelling_percent_of_conductivity": 6}, "ground_state": {"method": "r²SCAN", "program": "dft", "energy_above_hull_meV_per_atom": 0, "magnetic_order": "none"}, "notes_on_the_results": {"notes": ["The conductivity would be 3% lower in the relaxation-time approximation.", "Our own correction for the longest sound waves, which phono3py's mesh samples poorly, gives 4% of the conductivity.", "Tunnelling isn't calculated again for the mean values with one isotope of each element and in grains, but is held at 0.32 W/(m K).", "No value is given without four-phonon scattering, since it came out over three times as high or unphysical, as can happen where a mode has almost no three-phonon decay on the mesh.", "By the fitted force constants, the lowest optical mode at Γ is 253 cm⁻¹, moving the atoms mostly perpendicular to c, with 100% of its kinetic energy on N; and the lowest mode of the waves that double the cell, at q = (0, 0, 3/2), is 43 cm⁻¹, moving the atoms mostly perpendicular to c, with 57% of its kinetic energy on Ca and 43% on N.", "At 600 K its phonons are strongly damped. Heat then also shifts their frequencies, which is left out, and can change the value by a third or more.", "The widths and the four-phonon share may be too high, and the conductivity too low, since the crystal has stiff bonds, with phonons up to 2217 cm⁻¹, and where such bonds swing, as in a molecular ion, this method can overstate four-phonon scattering.", "A separate calculation of its harmonic spectrum, by frozen waves, found no imaginary mode at its own wavevectors."]}, "run_times": {"this_property": ["Drawing of randomly displaced supercells: 1 s on 4 vCPUs (AMD EPYC).", "r²SCAN single point, 112 runs: from 4 s (16 atoms, 2×2×2 k-mesh) to 20 s (32 atoms, 18 k-points) on 4 vCPUs (AMD EPYC), summing to 19 min.", "r²SCAN DFPT permittivity and Born charges with their ground state (4 atoms, 196 k-points, further k-points of its own for the field's response): 7 s on 4 vCPUs (AMD EPYC).", "phono3py and FourPhonon, phonon Boltzmann transport with three-phonon scattering and randomly sampled four-phonon processes, after a fit of force constants to given forces (4 atoms, 4,335 three-phonon q-points): 3.8 min on 16 vCPUs (Intel Xeon).", "Together these used 2.3 vCPU-hours."]}}